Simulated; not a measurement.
{"formula": "Ag2BeSnSe4", "space_group": "I-4", "property": "band gap", "method": {"name": "HSE06, without phonons or spin–orbit coupling, but for the values that name the coupling", "program": "dft", "known_error": "In our tests on 80 compounds of Cu or Ag, HSE06 missed the measured gap by 0.35 eV on average, and was usually too narrow."}, "notes": ["The change that spin–orbit coupling makes to the gap is from HSE06 made self-consistent with it."], "structure": {"cell": {"a": 5.966, "c": 10.841}, "sites": [["Ag", "2a", 0, 0, 0], ["Ag", "2c", 0, 0.5, 0.25], ["Be", "2b", 0, 0, 0.5], ["Sn", "2d", 0, 0.5, 0.75], ["Se", "8g", 0.216, 0.227, 0.6126]], "relaxed_in": "r²SCAN+rVV10", "starting_structure": "a calculated one from the Alexandria database"}, "values": {"band_gap_eV": 1.43, "gap_type": "direct", "valence_top_at": "Γ", "conduction_bottom_at": "Γ", "least_direct_gap_eV": 1.43, "band_gap_with_spin_orbit_eV": 1.37, "least_direct_gap_with_spin_orbit_eV": 1.37}, "ground_state": {"method": "r²SCAN+rVV10", "program": "dft", "energy_above_hull_meV_per_atom": 15, "band_gap_eV": 0.87, "band_gap_with_spin_orbit_eV": 0.83, "magnetic_order": "none"}, "run_times": {"this_property": ["HSE06 single point with band energies (8 atoms, 75 k-points, bands at 2 k-points): 56 s on 16 vCPUs (Intel Xeon).", "HSE06 single point (8 atoms, 16 k-points): 9 s on 16 vCPUs (AMD EPYC).", "HSE06+SOC single point (8 atoms, 16 k-points): 35 s on 16 vCPUs (AMD EPYC).", "Together these used 27 vCPU-minutes."]}}